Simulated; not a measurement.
{"formula": "C8H12N2S2Zn2", "space_group": "Cmc2_1", "property": "spin–orbit splittings at the band edges", "method": {"name": "r²SCAN with spin–orbit coupling", "program": "dft", "known_error": "In our tests on 11 semiconductors with no atom heavier than tellurium, r²SCAN's split-off energies were typically 5% under the measured ones (in Carrier and Wei, arXiv:cond-mat/0403409), while its gaps are usually too narrow, and its spin splittings have had only one test against measurement (Sakano et al., arXiv:1205.3005)."}, "notes": ["The bands, and so the gap, were made self-consistent with spin–orbit coupling, with no atom moved.", "Coordinates of k are in the reciprocal axes of the conventional cell.", "The remaining notes are on the crystal's structure and ground state.", "The gap in r²SCAN+rVV10 is typically 20 to 30% too narrow, by our tests."], "values": {"r²SCAN_gap_without_the_coupling_eV": 3.45, "r²SCAN_gap_with_the_coupling_eV": 3.43, "valence_top_at": "near k = (0.86, 0.03, 0)", "conduction_bottom_at": "near k = (0.17, 0.5, 0.5)", "valence_spin_splitting_meV": 10, "valence_spin_splitting_coefficient_α_eV_Å": 0.19, "conduction_spin_splitting_meV": 0}, "structure": {"cell": {"a": 24.661, "b": 6.468, "c": 6.16}, "sites": [["N", "8b", 0.1507, 0.2172, 0], ["H", "4a", 0, 0.1113, 0.5289], ["H", "4a", 0, 0.3711, 0.7769], ["H", "8b", 0.0868, 0.1691, 0.3414], ["H", "8b", 0.0953, 0.2656, 0.7501], ["H", "8b", 0.1082, 0.4802, 0.9147], ["H", "8b", 0.157, 0.2476, 0.1613], ["H", "8b", 0.1509, 0.0602, 0.9833], ["Zn", "8b", 0.2193, 0.3541, 0.8559], ["C", "4a", 0, 0.1675, 0.3635], ["C", "4a", 0, 0.3136, 0.9427], ["C", "8b", 0.049, 0.2005, 0.2572], ["C", "8b", 0.0494, 0.2737, 0.0444], ["C", "8b", 0.1008, 0.3131, 0.9192], ["S", "8b", 0.2048, 0.3105, 0.4867]], "relaxed_in": "r²SCAN+rVV10", "starting_structure": "a measured one from the Crystallography Open Database"}, "ground_state": {"method": "r²SCAN+rVV10", "program": "dft", "energy_above_hull_meV_per_atom": 95, "magnetic_order": "none"}, "notes_on_the_results": {"notes": ["Without the coupling, neither edge is a threefold level that lies clear of the other bands, so no split-off energy is given.", "Spins at the valence edge: the band's two branches lie 10 meV apart. The edge lies 0.044 Å⁻¹ from the zone-boundary point k = (1, 0, 0), where time reversal makes them meet, and 2.7 meV higher than the band there. Near that point they part by 2αk, with a linear coefficient α of 0.19 eV Å along [0 1 0] and next to nothing across it. The edge's offset is partly in a direction with less splitting, and parts the levels only as 0.027 Å⁻¹ would at the largest α. The spins keep mostly to one axis, along [1 0 0]. Their component along it makes up 100% of their squared length, with each direction of k weighted by its splitting squared. Rashba's pattern makes up 50% of the spins' squared length, with the same weights.", "Spins at the conduction edge: the band's two branches lie within 1 meV of each other. At the zone-boundary point k = (0.5, 0.5, 0.5) the level is fourfold, or nearly, so no one linear coefficient describes it."]}, "run_times": {"this_property": ["r²SCAN single point (52 atoms, 24 k-points): 24 s on 4 vCPUs (AMD EPYC).", "r²SCAN single point (52 atoms, 72 k-points): 18 s on 16 vCPUs (AMD EPYC).", "r²SCAN single point with band energies, 2 runs (52 atoms, 24 k-points): 13 s (bands at 19 k-points) and 25 s (bands at 44 k-points) on 16 vCPUs (AMD EPYC).", "r²SCAN+SOC single point with band energies (52 atoms, 24 k-points, with a search for the band edges over many further k-points): 99 s on 16 vCPUs (AMD EPYC).", "Together these used 43 vCPU-minutes."]}}